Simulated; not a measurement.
{"formula": "La2Be2GeO7", "space_group": "P-42_1m", "property": "Seebeck coefficient against doping and temperature", "of": {"carriers": "electrons"}, "method": {"name": "Boltzmann equation at a constant relaxation time, on r²SCAN's bands with spin–orbit coupling", "program": "The DFT code and BoltzTraP2 26.3.1", "known_error": "In our only tests with gaps over 1 eV in r²SCAN, on three oxides and TiCoSb, whose gaps reach 2.2 eV, it fell short of all 14 measured coefficients, typically by a third."}, "notes": ["BoltzTraP2 interpolated the bands from 56 k-points that symmetry leaves distinct, and misses further points near the edges by about 2 meV.", "Each mass is that of one parabolic band with as many electrons and the same conductivity or Seebeck coefficient.", "The values without an axis are for grains of all orientations side by side.", "While one sign of carrier conducts, the coefficient depends on how the relaxation time changes with energy, and not on its length. The second set of values has scattering in proportion to the density of states, which in doped crystals missed measurements by more, nearly always falling short, and sometimes had the wrong sign.", "The highest power factor is sought among the dopings of 10¹⁷ to 10²¹ per cm³ that give the coefficient the carriers' own sign, and leave the Fermi level within 0.5 eV of the gap.", "Doping only moves the Fermi level in the static crystal's bands, which is crude at 10²¹ per cm³. Phonon drag and polarons are left out, and whether the crystal can be so doped or so heated isn't calculated.", "The remaining notes are on the crystal's structure and ground state.", "The gap in r²SCAN is typically 20 to 30% too narrow, by our tests."], "values": {"net_doping_per_cm3": [1e+18, 1e+19, 1e+20, 1e+21], "seebeck_coefficient_microvolt_per_K": {"300 K": [-420, -228, -78, -5], "600 K": [-517, -322, -145, -38], "900 K": [-610, -413, -226, -84]}, "seebeck_coefficient_with_scattering_by_density_of_states_microvolt_per_K": {"300 K": [-366, -179, -39, 93], "600 K": [-459, -263, -87, 51], "900 K": [-548, -351, -162, -4]}, "seebeck_coefficient_by_axis_microvolt_per_K": {"a": {"300 K": [-422, -230, -81, -4], "600 K": [-522, -326, -151, -39], "900 K": [-614, -417, -230, -84]}, "c": {"300 K": [-415, -223, -64, -12], "600 K": [-502, -305, -125, -36], "900 K": [-594, -397, -211, -81]}}, "conductivity_over_relaxation_time_1e18_per_ohm_m_s": {"300 K": [0.048, 0.48, 4.3, 12], "600 K": [0.038, 0.38, 3.1, 10], "900 K": [0.018, 0.18, 1.6, 7.1]}, "conductivity_over_relaxation_time_by_axis_1e18_per_ohm_m_s": {"a": {"300 K": [0.055, 0.54, 5.0, 16], "600 K": [0.045, 0.44, 3.7, 13], "900 K": [0.022, 0.22, 1.9, 8.8]}, "c": {"300 K": [0.035, 0.34, 2.8, 4.1], "600 K": [0.026, 0.25, 1.9, 4.6], "900 K": [0.011, 0.11, 0.94, 3.7]}}, "fermi_level_above_the_conduction_band_bottom_eV": {"300 K": [-0.06, 0.01, 0.12, 0.33], "600 K": [-0.19, -0.06, 0.08, 0.27], "900 K": [-0.38, -0.2, -0.01, 0.19]}, "conductivity_mass_in_electron_masses": {"300 K": [0.59, 0.59, 0.66, 2.3], "600 K": [0.74, 0.75, 0.9, 2.8], "900 K": [1.5, 1.6, 1.8, 4.0]}, "seebeck_mass_in_electron_masses": {"300 K": [0.56, 0.57, 0.58, 0.17], "600 K": [0.6, 0.6, 0.63, 0.64], "900 K": [0.82, 0.83, 0.86, 0.98]}, "highest_power_factor_over_relaxation_time_1e10_W_per_m_K2_s": {"300 K": 3.0, "600 K": 6.7, "900 K": 8.6}, "doping_at_that_power_factor_per_cm3": {"300 K": 3e+19, "600 K": 8e+19, "900 K": 2e+20}, "seebeck_coefficient_at_that_power_factor_microvolt_per_K": {"300 K": -138, "600 K": -163, "900 K": -179}, "gap_of_these_bands_eV": 4.9}, "structure": {"cell": {"a": 7.682, "c": 4.959}, "sites": [["La", "4e", 0.1608, 0.6608, 0.498], ["Be", "4e", 0.3672, 0.8672, 0.0372], ["Ge", "2a", 0, 0, 0], ["O", "2c", 0, 0.5, 0.8357], ["O", "4e", 0.3577, 0.8577, 0.7191], ["O", "8f", 0.077, 0.1735, 0.803]], "relaxed_in": "r²SCAN", "starting_structure": "a measured one from the Crystallography Open Database"}, "ground_state": {"method": "r²SCAN", "program": "dft", "energy_above_hull_meV_per_atom": 0, "magnetic_order": "none"}, "notes_on_the_results": {"notes": ["The bands have a gap of 4.90 eV, against a gap of 4.91 eV without spin–orbit coupling. r²SCAN puts empty f bands too low and filled ones too high, so these results would be unreliable if the narrow f bands of La lay near a band edge, which this calculation doesn't tell.", "Within 0.3 eV of their bottom, the conduction bands have minima at Γ (one valley)."]}, "run_times": {"this_property": ["r²SCAN+SOC single point with band energies, 3 runs (24 atoms, 45 k-points): from 44 s (bands at 24 k-points) to 69 s (bands at 39 k-points) on 16 vCPUs (Intel Xeon), summing to 2.6 min.", "BoltzTraP2, band interpolation and Boltzmann transport (24 atoms, 70 bands, 56 irreducible k-points): 8 s on 4 vCPUs (AMD EPYC).", "BoltzTraP2, band interpolation and search for valleys (24 atoms, 70 bands, 56 irreducible k-points): 1 s on 4 vCPUs (AMD EPYC).", "Together these used 43 vCPU-minutes."]}}